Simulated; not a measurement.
{"formula": "LuPO4", "space_group": "I4_1/amd", "property": "lattice thermal conductivity", "of": {"temperature_K": 300}, "method": {"name": "the phonons' Boltzmann equation with three-phonon, four-phonon and isotope scattering, and wave-like tunnelling between branches, on forces from r²SCAN", "program": "The DFT code, phono3py 4.13 and FourPhonon 1.3, with our own scripts for the force constants", "known_error": "In our test of r²SCAN near 300 K on 44 crystals that are bonded in three dimensions, it lay typically 13% above single crystals' measured values and 50% above polycrystals', and one in ten was off by a factor of 2."}, "notes": ["The crystal is taken as perfectly ordered, and any mixing of its elements on one kind of site, as in a solid solution, would usually lower the conductivity, and greatly if their masses differ widely.", "The conductivity is a mean over directions, for the perfect lattice as it is at 0 K, whether or not that survives to this temperature.", "The force constants were fitted to the forces in 76 randomly displaced supercells, with Born charges found by perturbation theory with r²SCAN.", "The strongest bonds set the cubic forces' share, which says little of a loosely held atom.", "The carriers' medians are weighted by the heat that each mode carries, and that of the free path needn't be the product of the other two. These medians follow whichever modes still carry the heat, so more scattering can raise them.", "Branches are counted from the lowest at each wavevector.", "The phonons' mesh has 686 wavevectors, and a listed mode's share of the heat is that of all its equivalent wavevectors together. The modes nearest Γ also stand for the longer waves that the mesh misses, so their shares, and those of the lowest frequencies, depend on the mesh.", "Tunnelling between branches is in the conductivity, and is left out of the shares of the heat and of the medians.", "The grains' walls are taken to scatter every phonon. The values by axis within one grain have the bulk crystal's tunnelling.", "Wavevectors q are in the reciprocal axes of the conventional cell.", "The remaining notes are on the crystal's structure and ground state.", "The gap in r²SCAN is typically 20 to 30% too narrow, by our tests."], "values": {"conductivity_W_per_m_K": 16, "conductivity_by_axis_W_per_m_K": {"a": 14, "b": 14, "c": 18}, "isotopically_pure_conductivity_W_per_m_K": 16, "conductivity_in_100_nm_grains_W_per_m_K": 8.4, "conductivity_by_axis_within_one_100_nm_grain_W_per_m_K": {"a": 7.8, "b": 7.8, "c": 9.6}, "frequency_below_which_heat_is_carried_in_100_nm_grains_cm-1": {"50%": 86, "90%": 208}, "percent_of_heat_by_the_lowest_three_branches_in_100_nm_grains": 70, "lattice_thermal_diffusivity_mm2_per_s": 6.5, "isochoric_heat_capacity_MJ_per_m3_K": 2.39, "heat_carriers": {"median_free_path_nm": 84, "median_speed_km_per_s": 3.3, "median_lifetime_ps": 25, "percent_of_heat_capacity_that_carries_half_the_heat": 1.1}, "frequency_below_which_heat_is_carried_cm-1": {"50%": 70, "90%": 160}, "percent_of_heat_by_frequency_cm-1": {"0 to 25": 4, "25 to 50": 21, "50 to 75": 34, "75 to 100": 17, "100 to 125": 7, "125 to 150": 5, "150 to 175": 5, "175 to 200": 2, "200 to 225": 1, "over 225": 5}, "percent_of_heat_by_branch": {"1": 38, "2": 23, "3": 22, "4": 1, "5": 4, "6": 3, "7 to 36": 10}, "modes_that_carry_the_most_heat": [{"branch": 3, "at": "q = (1/7, 0, 1/7)", "equivalent_wavevectors": 8, "frequency_cm-1": 73, "speed_km_per_s": 6.7, "lifetime_ps": 29, "percent_of_heat": 4.8}, {"branch": 1, "at": "q = (1/7, 0, 0)", "equivalent_wavevectors": 4, "frequency_cm-1": 13, "speed_km_per_s": 1.9, "lifetime_ps": 560, "percent_of_heat": 3.9}, {"branch": 1, "at": "q = (1/7, 0, 1/7)", "equivalent_wavevectors": 8, "frequency_cm-1": 32, "speed_km_per_s": 3.2, "lifetime_ps": 95, "percent_of_heat": 3.8}, {"branch": 3, "at": "q = (0, 0, 1/7)", "equivalent_wavevectors": 2, "frequency_cm-1": 62, "speed_km_per_s": 7.5, "lifetime_ps": 51, "percent_of_heat": 3.4}, {"branch": 3, "at": "q = (1/7, 1/7, 1/7)", "equivalent_wavevectors": 8, "frequency_cm-1": 80, "speed_km_per_s": 6.2, "lifetime_ps": 25, "percent_of_heat": 3.2}, {"branch": 2, "at": "q = (1/7, 0, 0)", "equivalent_wavevectors": 4, "frequency_cm-1": 25, "speed_km_per_s": 3.6, "lifetime_ps": 130, "percent_of_heat": 3.1}, {"branch": 3, "at": "q = (1/7, 0, 0)", "equivalent_wavevectors": 4, "frequency_cm-1": 47, "speed_km_per_s": 6.5, "lifetime_ps": 30, "percent_of_heat": 2.4}, {"branch": 1, "at": "q = (2/7, 1/7, 0)", "equivalent_wavevectors": 8, "frequency_cm-1": 52, "speed_km_per_s": 5.3, "lifetime_ps": 30, "percent_of_heat": 2.3}], "heat_capacity_weighted_anharmonic_linewidth_percent_of_frequency": 1.1, "cubic_forces_at_classical_thermal_displacements_percent_of_harmonic": 13, "four_phonon_percent_of_heat_carrying_phonons_scattering": 5, "tunnelling_percent_of_conductivity": 2}, "measured": ["Measured: thermal conductivity 11.97 W/(m K) (polycrystal, 98% dense, 293 K, from thermal diffusivity and specific heat)."], "structure": {"origin_choice": 2, "cell": {"a": 6.796, "c": 5.955}, "sites": [["Lu", "4a", 0, 0.75, 0.125], ["P", "4b", 0, 0.25, 0.375], ["O", "16h", 0, 0.0733, 0.213]], "relaxed_in": "r²SCAN", "starting_structure": "a measured one from the Crystallography Open Database"}, "ground_state": {"method": "r²SCAN", "program": "dft", "energy_above_hull_meV_per_atom": 0, "magnetic_order": "none"}, "notes_on_the_results": {"notes": ["The conductivity would be 6% higher without four-phonon scattering, and 1% higher in the relaxation-time approximation.", "Our own correction for the longest sound waves, which phono3py's mesh samples poorly, gives 14% of the conductivity.", "Tunnelling isn't calculated again for the mean values without four-phonon scattering, with one isotope of each element and in grains, but is held at 0.31 W/(m K).", "By the fitted force constants, the lowest optical mode at Γ is 121 cm⁻¹, moving the atoms mostly perpendicular to c, with 100% of its kinetic energy on O; and the lowest mode of the waves that double the cell, at the zone-boundary point q = (0, 0, 1), is 63 cm⁻¹, moving the atoms mostly perpendicular to c, with 78% of its kinetic energy on Lu and 15% on O.", "A separate calculation of its harmonic spectrum, by frozen waves, found no imaginary mode at its own wavevectors."]}, "run_times": {"this_property": ["Drawing of randomly displaced supercells: 1 s on 4 vCPUs (AMD EPYC).", "r²SCAN single point, 42 runs: from 13 s (48 atoms, 4 k-points) to 37 s (48 atoms, 9 k-points) on 4 vCPUs (AMD EPYC), summing to 16 min.", "r²SCAN single point, 38 runs: from 10 s to 21 s (both of those: 60 atoms, 2×2×2 k-mesh) on 16 vCPUs, summing to 8.6 min.", "r²SCAN DFPT permittivity and Born charges with their ground state (12 atoms, 4×4×4 k-mesh, further k-points of its own for the field's response): 15 s on 4 vCPUs (AMD EPYC).", "phono3py and FourPhonon, phonon Boltzmann transport with three-phonon scattering and randomly sampled four-phonon processes, after a fit of force constants to given forces (12 atoms, 686 three-phonon q-points): 3.6 min on 16 vCPUs (Intel Xeon).", "Together these used 4.3 vCPU-hours."]}}